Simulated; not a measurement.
{"formula": "BaNiAs", "space_group": "Pnma", "property": "electric field gradients and quadrupole couplings", "method": {"name": "r²SCAN+rVV10", "program": "our DFT code", "known_error": "In our tests on 74 crystals, 83 quadrupole couplings of various elements lay typically 10% from the measured ones, and within 25% four times in five, though small ones can be far off."}, "notes": ["The gradients are for atoms at rest. Vzz is the tensor's principal value of largest size. A coupling is the size of eQVzz/h, for the isotope's tabulated quadrupole moment Q (Stone, IAEA, INDC(NDS)-0833, 2021).", "The gradient at Ni is less sure than the known error says. In our repeats of gradients over 0.3 × 10²¹ V/m² that passed our other checks, our DFT code's and VASP's sizes differed by over a quarter at 17 of 48 sites of Ni and 12 of 44 of Ir, against 4% of all others."], "caution": "Some of these results are doubtful; see the notes after them.", "structure": {"cell": {"a": 7.671, "b": 4.112, "c": 9.488}, "sites": [["Ba", "4c", 0.0148, 0.25, 0.2027], ["Ni", "4c", 0.404, 0.25, 0.9844], ["As", "4c", 0.2072, 0.25, 0.5489]], "relaxed_in": "r²SCAN+rVV10", "starting_structure": "a calculated one from the Alexandria database"}, "values": {"sites": {"Ba": {"Vzz_1e21_V_per_m2": -8.04, "asymmetry": 0.28, "isotope": "137Ba", "quadrupole_coupling_size_MHz": 45.9, "highest_NQR_line_MHz": 23.2}, "Ni": {"Vzz_1e21_V_per_m2": 2.9, "asymmetry": 0.56, "isotope": "61Ni", "quadrupole_coupling_size_MHz": 11.4, "highest_NQR_line_MHz": 5.97}, "As": {"Vzz_1e21_V_per_m2": -0.81, "asymmetry": 0.23, "Vzz_axis": "towards a neighbouring Ni", "isotope": "75As", "quadrupole_coupling_size_MHz": 6.1, "highest_NQR_line_MHz": 3.07}}}, "ground_state": {"method": "r²SCAN+rVV10", "program": "our DFT code", "energy_above_hull_meV_per_atom": 60, "magnetic_order": "none"}, "notes_on_the_results": {"notes": ["By Löwdin's projections, As's p orbital along the axis of Vzz holds 1.31 electrons, and the two across it 1.33 each on average. These counts move charge from anions to cations, so they compare only between sites with like neighbours, and to about 0.03 electron. In our tests an imbalance of under 0.2 electron followed the gradient poorly.", "At Ba and Ni, a coarser mesh of k-points may change the gradient by up to a quarter, or by 0.04 × 10²¹ V/m² where it is small.", "The remaining notes are on the crystal's structure and ground state.", "Another structure of this formula, one built by analogy with a form of BaPtAs, in space group P2_13, lies 17 meV per atom below the crystal."]}, "run_times": {"this_property": ["Our DFT code, r²SCAN+rVV10 single point with electric field gradients, 2 runs (12 atoms): 22 s (660 k-points) and 28 s (288 k-points) on 16 vCPUs.", "Our DFT code, r²SCAN+rVV10 single point (12 atoms, 288 k-points): 38 s on 16 vCPUs (Intel Xeon).", "Together these used 23 vCPU-minutes."]}}